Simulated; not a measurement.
{"formula": "La3YAl8", "space_group": "P3m1", "property": "plasma frequency and Fermi velocity", "method": {"name": "r²SCAN", "program": "The DFT code and BoltzTraP2 26.3.1", "known_error": "In our tests on 28 metals, its plasma frequencies missed the measured ones by 13% in the median and were mostly too high, most of all in the magnets Fe and FeSn, at 1.7 and 2.6 times the measured."}, "notes": ["BoltzTraP2 interpolated the bands from 664 irreducible k-points. The sums over the Fermi surface are at 300 K, without spin–orbit coupling. The plasma frequency is Drude's, unscreened. All electrons are taken to have one mean free path λ, which isn't calculated. Correlations that make electrons heavier are left out."], "values": {"plasma_frequency_eV": 3.36, "rms_fermi_velocity_1e5_m_per_s": 3.8, "resistivity_times_mean_free_path_1e-16_ohm_m2": 18.3, "lowest_plasma_frequency_eV": 3.24, "highest_plasma_frequency_eV": 3.58, "resistivity_times_mean_free_path_along_best_axis_1e-16_ohm_m2": 16.2, "resistivity_times_mean_free_path_along_worst_axis_1e-16_ohm_m2": 19.6}, "structure": {"cell": {"a": 5.692, "c": 9.388}, "sites": [["La", "1a", 0, 0, 0], ["La", "1a", 0, 0, 0.3583], ["La", "1b", "1/3", "2/3", 0.4937], ["Y", "1b", "1/3", "2/3", 0.8612], ["Al", "1c", "2/3", "1/3", 0.4328], ["Al", "1c", "2/3", "1/3", 0.9282], ["Al", "3d", 0.4962, 0.5038, 0.1748], ["Al", "3d", 0.8368, 0.1632, 0.6844]], "relaxed_in": "r²SCAN", "starting_structure": "a calculated one from the Alexandria database"}, "ground_state": {"method": "r²SCAN", "program": "dft", "energy_above_hull_meV_per_atom": 31, "magnetic_order": "none"}, "notes_on_the_results": {"notes": ["The plasma frequency is 3.24 eV in the ab plane and 3.58 along c, with a root mean square of 3.36. On their own k-mesh, these sums have 0.66 states per eV and atom at the Fermi level.", "The resistivity times λ is 19.6 × 10⁻¹⁶ Ω m² in the ab plane and 16.2 along c, with a harmonic mean of 18.3."]}, "run_times": {"this_property": ["r²SCAN single point with band energies, 7 runs (12 atoms, 240 k-points): from 6 s (bands at 40 k-points) to 27 s (bands at 664 k-points) on 16 vCPUs (AMD EPYC), summing to 2.1 min.", "BoltzTraP2, band interpolation and Boltzmann transport, 4 runs (12 atoms, 6 bands): from 3 s (40 irreducible k-points) to 6 s (664 irreducible k-points) on 4 vCPUs (AMD EPYC), summing to 18 s.", "Together these used 36 vCPU-minutes."]}}